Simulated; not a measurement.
{"material": "ZrO2 with Si on 6.25% of the cation sites, as a (001) film at 0% biaxial strain", "series": ["Fluorite oxides with 2 Si on cation sites, in a cell of 32 formula units, as a (001) film at 0% strain: the host changes", "ZrO2 with 2 X on cation sites, in a cell of 32 formula units, as a (001) film at 0% strain: the element X changes", "ZrO2 with n Si on cation sites, in a cell of 32 formula units, as a (001) film at 0% strain: the number n changes", "ZrO2 with 2 Si on cation sites, in a cell of 32 formula units, as a (001) film: the strain changes"], "method": "Plane-wave PAW DFT in our DFT code, with static nuclei, in a neutral periodic cell of 32 formula units, Zr30Si2O64. Structures were searched with the learned potential PET-MAD, which also proposed the steps, and relaxed on r²SCAN+rVV10's forces at the k-point (¼, ¼, ¼). Values in r²SCAN, PBEsol and LDA are each relaxed again in that functional, on its own lattice, and HSE06's are single points on the r²SCAN+rVV10 structures. Energies, gaps and charges are taken on four k-points that include Γ, after a search for lower electronic states, which also tries spin in the main method, and in the others if the gap is narrow. A gap is between the last filled and the first empty level there, a defect's included. The smooth cutoff is centred at 570 eV, or 510 eV in HSE06. The film is a bulk cell with no surfaces, whose plane is held at this strain from the same composition's stress-free polar phase (positive is tensile). It can stretch and shear out of that plane. The polar phase's long axis is a, its polar and spacer layers alternate along b, and its polar axis is c. Space groups are those of the pure oxides. Each phase was tested for a plateau by relaxing its atoms further, towards 0.001 eV/Å, and then its cell if they moved, and any fall of over 0.5 meV per formula unit was kept. The cations are in one fixed quasi-random arrangement. Coordinations are Hoppe's effective ones, with their weighted bond lengths. The search for the tetragonal phase leans against forms in which Hf and Zr lose their eighth bond, and of two searches for a sevenfold phase, one that keeps it whole is preferred to one that half collapses. Each rival phase is clamped to the same plane, in the lowest of the orientations that fit it best. The polar phase has the film's named orientation, and is listed again in its own lowest one, which is the fair match for its rivals. Lattices are in the first one's axes. The orientations that are tried follow the pure phase's shape and symmetry, so with dopants or vacancies an untried one can lie lower. The other methods keep the main one's orientations, which needn't be their lowest, as the functionals differ in how far they favour a denser one. A phase that wasn't found may last in an orientation that fits less well. Two cells' levels are lined up by the mean electrostatic potential at their O atoms. There is no vibrational, surface or interface energy.", "known_errors": ["The checks against measurements give mean differences, for r²SCAN+rVV10 unless another method is named. Our marks were set beforehand. A value's is in brackets, and changes between compositions or stresses have to be within 50% of their size, with 80% going the right way.", "The polar phase's lattice constants, against measured ones of HfO2 with Ce, Y or Zr and of ZrO2: 0.6% off on 16 values (mark 1%). This met our marks.", "The HSE06 gap, against a film of Hf0.5Zr0.5O2: 6% too high on 1 value (mark 10%). This met our marks.", "The tetragonal phase's energy over the monoclinic's at 0 K, against the heats of that change in hot HfO2 and ZrO2: 28% too high on 2 values (mark 30%); the change is 98% off. This missed our marks.", "Whether the dopants with which one lab found a high remanent polarisation (Y, La, Sr, Ba, Nd, Sm and Er) favour polar over monoclinic HfO2, at 6.25%, more than those with a low one (Al, Ga, In, Mg, Co and Ni): 42 of 42 pairs go the right way. This met our marks. The order within either group wasn't tested.", "Which way HfO2's phases move with more Y, Sr, Ba, Mg or Ce, against experiment: 5 of 6 go the right way. This met our marks. The wrong one is Mg's.", "Other dopants weren't checked, nor the effects of vacancies or strain.", "VASP's r²SCAN+rVV10 differs by 6% on 23 energies (of 36 meV per formula unit on average).", "In undoped crystals, on 33 energies (of 47 meV per formula unit on average), the differences from the RPA are 6% for r²SCAN+rVV10, 33% for r²SCAN, 13% for PBEsol, 35% for LDA and 50% for HSE06.", "A doped cell's stress-free phases are searched twice, the second time harder. So a lower form may remain.", "Another quasi-random arrangement of the dopants changed 84 energies between phases by 24% on average, and 28 meV per formula unit at most."], "doubts": ["Some of these results are doubtful; see the notes after them."], "energy_over_the_monoclinic_phase_meV_per_formula_unit": {"antipolar orthorhombic (Pbca)": {"r²SCAN+rVV10": 36.8, "r²SCAN": 56.5, "PBEsol": 53.1, "LDA": 38.6, "HSE06": 76.0, "methods_agree_on_the_sign": "yes"}, "tetragonal (P4₂/nmc)": {"r²SCAN+rVV10": -30.6, "r²SCAN": -12.8, "PBEsol": -9.0, "LDA": -28.3, "HSE06": 5.3, "methods_agree_on_the_sign": "no"}, "best-oriented polar": {"r²SCAN+rVV10": 9.4, "r²SCAN": 23.3, "PBEsol": 23.5, "LDA": 13.0, "HSE06": 39.6, "methods_agree_on_the_sign": "yes"}}, "lowest_of_these": {"r²SCAN+rVV10": "tetragonal", "r²SCAN": "tetragonal", "PBEsol": "tetragonal", "LDA": "tetragonal", "HSE06": "monoclinic"}, "phases": {"polar orthorhombic (Pca2₁)": {"search": "PET-MAD relaxed 1 start, of which 0 kept this phase, and r²SCAN+rVV10 refined 1.", "not_found": "In r²SCAN+rVV10 it distorted past our own limits for counting it as that phase, or changed its variant. It ended 0.26 Å rms from the pure polar phase, with 3 atoms over 0.7 Å from its sites, and 27% of the way to the Pbcn phase. That end lies at +7.3 meV per formula unit from the monoclinic phase."}, "monoclinic (P2₁/c)": {"search": "PET-MAD relaxed 22 starts, of which 22 kept this phase, and r²SCAN+rVV10 refined 4.", "r²SCAN+rVV10": {"a_b_c_A": [5.306, 5.049, 5.374], "angles_deg": [90.0, 101.1, 90.0], "volume_per_cation_site_A3": 35.31, "by_element": {"Si": {"coordination": 4.0, "bond_A": 1.662, "bader_charge_e": 3.29}, "Zr": {"coordination": 6.5, "bond_A": 2.136, "bader_charge_e": 2.69}, "O": {"coordination": 3.1, "bond_A": 2.079, "bader_charge_e": -1.36}}, "mean_stress_in_the_plane_GPa": 1.5}, "r²SCAN": {"a_b_c_A": [5.328, 5.06, 5.387], "angles_deg": [90.0, 101.3, 90.0]}, "PBEsol": {"a_b_c_A": [5.29, 5.038, 5.362], "angles_deg": [90.0, 101.4, 90.0]}, "LDA": {"a_b_c_A": [5.237, 5.004, 5.318], "angles_deg": [90.0, 101.3, 90.0]}, "gap_eV": {"r²SCAN+rVV10": 4.29, "r²SCAN": 4.29, "PBEsol": 3.77, "LDA": 3.77, "HSE06": 5.41}}, "antipolar orthorhombic (Pbca)": {"search": "PET-MAD relaxed 26 starts, of which 26 kept this phase, and r²SCAN+rVV10 refined 4.", "r²SCAN+rVV10": {"a_b_c_A": [5.306, 5.049, 5.059], "angles_deg": [88.7, 89.0, 90.0], "volume_per_cation_site_A3": 33.87, "by_element": {"Si": {"coordination": 4.0, "bond_A": 1.671, "bader_charge_e": 3.28}, "Zr": {"coordination": 6.7, "bond_A": 2.148, "bader_charge_e": 2.69}, "O": {"coordination": 3.1, "bond_A": 2.086, "bader_charge_e": -1.36}}, "mean_stress_in_the_plane_GPa": 2.4}, "r²SCAN": {"a_b_c_A": [5.328, 5.06, 5.072], "angles_deg": [88.6, 89.0, 90.0]}, "PBEsol": {"a_b_c_A": [5.29, 5.038, 5.049], "angles_deg": [88.7, 89.1, 90.0]}, "LDA": {"a_b_c_A": [5.237, 5.004, 5.009], "angles_deg": [88.8, 89.1, 90.0]}, "gap_eV": {"r²SCAN+rVV10": 4.06, "r²SCAN": 4.04, "PBEsol": 3.55, "LDA": 3.57, "HSE06": 5.19}}, "tetragonal (P4₂/nmc)": {"search": "PET-MAD relaxed 17 starts, of which 17 kept this phase, and r²SCAN+rVV10 refined 1.", "r²SCAN+rVV10": {"a_b_c_A": [5.306, 5.049, 5.056], "angles_deg": [89.9, 86.6, 90.0], "volume_per_cation_site_A3": 33.8, "by_element": {"Si": {"coordination": 4.0, "bond_A": 1.669, "bader_charge_e": 3.31}, "Zr": {"coordination": 6.3, "bond_A": 2.133, "bader_charge_e": 2.69}, "O": {"coordination": 2.9, "bond_A": 2.075, "bader_charge_e": -1.36}}, "mean_stress_in_the_plane_GPa": 0.9, "rms_shift_from_the_pure_phase_A": 0.26, "share_of_Hf_and_Zr_with_eight_bonds_of_those_that_vacancies_allow": 0.53}, "r²SCAN": {"a_b_c_A": [5.328, 5.06, 5.068], "angles_deg": [89.9, 86.3, 90.0]}, "PBEsol": {"a_b_c_A": [5.29, 5.038, 5.047], "angles_deg": [89.9, 86.3, 90.0]}, "LDA": {"a_b_c_A": [5.237, 5.004, 5.006], "angles_deg": [89.9, 86.6, 90.0]}, "gap_eV": {"r²SCAN+rVV10": 4.66, "r²SCAN": 4.64, "PBEsol": 4.11, "LDA": 4.13, "HSE06": 5.82}}, "best-oriented polar": {"search": "PET-MAD relaxed 18 starts, of which 17 kept this phase, and r²SCAN+rVV10 refined 2.", "r²SCAN+rVV10": {"a_b_c_A": [5.306, 5.049, 5.053], "angles_deg": [90.0, 90.3, 90.0], "volume_per_cation_site_A3": 33.84, "by_element": {"Si": {"coordination": 4.8, "bond_A": 1.733, "bader_charge_e": 3.3}, "Zr": {"coordination": 6.4, "bond_A": 2.131, "bader_charge_e": 2.69}, "O": {"coordination": 3.0, "bond_A": 2.082, "bader_charge_e": -1.36}}, "mean_stress_in_the_plane_GPa": -0.5}, "r²SCAN": {"a_b_c_A": [5.328, 5.06, 5.065], "angles_deg": [89.9, 90.4, 90.0]}, "PBEsol": {"a_b_c_A": [5.29, 5.038, 5.042], "angles_deg": [90.1, 90.3, 90.0]}, "LDA": {"a_b_c_A": [5.237, 5.004, 5.005], "angles_deg": [90.2, 90.2, 90.0]}, "gap_eV": {"r²SCAN+rVV10": 4.3, "r²SCAN": 4.34, "PBEsol": 3.78, "LDA": 3.77, "HSE06": 5.43}}, "non-polar orthorhombic (Pbcn)": {"not_found": "It wasn't found without stress, so it wasn't tried as a film."}}, "r²SCAN+rVV10_structure_of_the_polar_start's_end": {"cell_A": [[10.612, 0.0, 0.0], [0.0, 10.097, 0.0], [-0.307, 0.021, 10.125]], "fractional_positions": {"Si": "0.0527 0.9569 0.9728; 0.2177 0.4905 0.2609", "Zr": "0.0111 0.0153 0.5096; 0.9821 0.2389 0.2447; 0.9850 0.2443 0.7684; 0.0252 0.5106 0.0095; 0.0085 0.5079 0.4882; 0.9893 0.7763 0.2651; 0.9835 0.7389 0.7417; 0.2326 0.0152 0.2450; 0.2420 0.9970 0.7506; 0.2643 0.2544 0.0133; 0.2595 0.2423 0.5045; 0.2264 0.5072 0.7406; 0.2809 0.7252 0.0014; 0.2560 0.7308 0.4779; 0.5051 0.0106 0.9978; 0.5110 0.0122 0.5018; 0.4819 0.2525 0.2543; 0.4805 0.2503 0.7559; 0.5301 0.5124 0.9961; 0.5070 0.5057 0.4943; 0.4878 0.7583 0.2561; 0.4803 0.7393 0.7391; 0.7317 0.0194 0.2444; 0.7319 0.0044 0.7575; 0.7615 0.2431 0.0007; 0.7644 0.2394 0.5077; 0.7385 0.4968 0.2637; 0.7350 0.5124 0.7466; 0.7776 0.7485 0.0035; 0.7559 0.7449 0.4961", "O": "0.1436 0.1644 0.1418; 0.1095 0.1414 0.3859; 0.1416 0.1399 0.6400; 0.0814 0.0990 0.8965; 0.0758 0.4141 0.1898; 0.1847 0.4094 0.4124; 0.0672 0.4004 0.6570; 0.1683 0.3857 0.9022; 0.1972 0.5933 0.1222; 0.1092 0.6290 0.3535; 0.1284 0.6438 0.6135; 0.1169 0.6372 0.8739; 0.0668 0.9216 0.1325; 0.1504 0.8858 0.3855; 0.0718 0.9017 0.6698; 0.1815 0.8858 0.9180; 0.3855 0.1179 0.1316; 0.3556 0.1043 0.3815; 0.3876 0.1081 0.6323; 0.3449 0.1174 0.8826; 0.3143 0.3706 0.1904; 0.4298 0.3335 0.4361; 0.3166 0.3462 0.6755; 0.4312 0.3457 0.9372; 0.4373 0.6477 0.1018; 0.3432 0.5924 0.3456; 0.3766 0.6060 0.6083; 0.3678 0.5995 0.8638; 0.3174 0.8541 0.1646; 0.4139 0.8424 0.4224; 0.3131 0.8412 0.6556; 0.4226 0.8544 0.9012; 0.6286 0.1523 0.1245; 0.6101 0.1441 0.3757; 0.6361 0.1408 0.6265; 0.5975 0.1368 0.8750; 0.5702 0.4097 0.1791; 0.6744 0.4049 0.4330; 0.5636 0.4114 0.6762; 0.6809 0.4068 0.9147; 0.6803 0.6241 0.1177; 0.6056 0.6385 0.3702; 0.6297 0.6425 0.6187; 0.6171 0.6515 0.8701; 0.5689 0.9106 0.1673; 0.6640 0.9024 0.4158; 0.5665 0.9034 0.6697; 0.6813 0.9118 0.9326; 0.8738 0.1168 0.1286; 0.8611 0.1098 0.3790; 0.8902 0.1111 0.6287; 0.8386 0.1352 0.8608; 0.8308 0.3623 0.1617; 0.9176 0.3512 0.4120; 0.8211 0.3474 0.6753; 0.9325 0.3505 0.9308; 0.9396 0.6532 0.1127; 0.8613 0.6219 0.3665; 0.8821 0.6061 0.6178; 0.8671 0.6159 0.8728; 0.8190 0.8523 0.1837; 0.9185 0.8520 0.4372; 0.8146 0.8404 0.6763; 0.9363 0.8692 0.9114"}}, "notes_on_the_results": {"doubts": ["The cell that is listed as tetragonal is so only on average. It has distorted with the cell's own period, and only 53% of the Hf and Zr that could have eight bonds keep them. An undistorted tetragonal phase would lie higher."]}, "run_times": ["one phase's search with PET-MAD, and its r²SCAN+rVV10 relaxations in our DFT code, 10 runs (96 atoms): 186 to 573 s each on 4 vCPUs (AMD EPYC).", "tighter r²SCAN+rVV10 relaxations of the phases in our DFT code, 5 runs (96 atoms): 51 to 234 s each on 8 vCPUs (AMD EPYC, Intel Xeon).", "one phase's r²SCAN+rVV10 relaxations in our DFT code as a clamped film, with starts and steps from PET-MAD, 5 runs (96 atoms): 164 to 422 s each on 8 vCPUs (AMD EPYC, Intel Xeon).", "r²SCAN+rVV10 single points in our DFT code, with a search for lower electronic states and Bader charges (96 atoms): 640 s on 8 vCPUs (AMD EPYC).", "the phases, bands and saddle relaxed again in r²SCAN, in our DFT code, with steps from PET-MAD (96 atoms): 163 s on 8 vCPUs (AMD EPYC).", "tighter r²SCAN relaxations of the phases in our DFT code (96 atoms): 190 s on 8 vCPUs (AMD EPYC).", "r²SCAN single points in our DFT code, with a search for lower electronic states (96 atoms): 480 s on 8 vCPUs (Intel Xeon).", "the phases, bands and saddle relaxed again in PBEsol, in our DFT code, with steps from PET-MAD (96 atoms): 240 s on 8 vCPUs (Intel Xeon).", "tighter PBEsol relaxations of the phases in our DFT code (96 atoms): 324 s on 8 vCPUs (Intel Xeon).", "PBEsol single points in our DFT code, with a search for lower electronic states (96 atoms): 105 s on 8 vCPUs (Intel Xeon).", "the phases, bands and saddle relaxed again in LDA, in our DFT code, with steps from PET-MAD (96 atoms): 171 s on 8 vCPUs (Intel Xeon).", "tighter LDA relaxations of the phases in our DFT code (96 atoms): 220 s on 8 vCPUs (Intel Xeon).", "LDA single points in our DFT code, with a search for lower electronic states (96 atoms): 71 s on 8 vCPUs (Intel Xeon).", "HSE06 single points in our DFT code, with a search for lower electronic states (96 atoms): 1,481 s on 16 vCPUs (AMD EPYC 9755)."]}